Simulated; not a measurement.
{"material": "PdSn on InAlP₂(110)", "family": "metallic compounds on III–V and II–VI semiconductors", "design": {"semiconductor": "InAlP2", "face": "(110)", "contact": "PdSn"}, "name": "PdSn on InAlP₂(110)", "semiconductor": "InAlP2", "semiconductor_face": "(110)", "contact": "PdSn", "contact_structure": "relaxed from COD 9008938", "contact_space_group": "Pnma", "spin": "none, so any magnetic order is left out", "terminating_element": null, "segregated_element": null, "method": "Periodic cells of alternating semiconductor and contact, each with two interfaces and its own orientation of the contact, which takes the strain. The learned potential PET-MAD chose each cell's endings and arrangement. Our DFT code then relaxed all but the semiconductor's middle in r²SCAN (PAW, 480 eV). A barrier joins r²SCAN's Fermi level to the bulk's HSE06 band edges through the electrostatic potential in that middle, with spin–orbit coupling in the valence edge. It and the interface energy are means of the cell's two interfaces. The interface energy is against the bulk semiconductor and the strained contact, whose strain energy is the learned potential's, at the chemical potentials given, which are in the middle of any range that is left free, and against the pure element for any added atoms. That with no reservoir has each cell at the potentials that favour it least, of those that the two crystals allow with the difference between the two mixed elements held as given. A relaxation has settled once its forces are under 0.12 eV/Å and the next step promises under 0.03 eV, or once they are under 0.35 eV/Å and two steps have gained under 0.03 eV.", "check_against_measurements": {"summary": "This method failed its comparison with measurements on such contacts. Against 47 published barriers of cleanly laid contacts on III–V crystals, nearly all pure metals and two on an antimony-covered face, it was 0.30 eV off (root mean square), and 0.19 eV too low on average. The difference between two contacts on one crystal was 0.22 eV off, which is worse than the 0.17 eV of predicting none, though the difference between two semiconductors under one metal did beat that. These compounds, the ordered alloys and interface energies are unchecked. So these values are this method's, and aren't known to be a real contact's.", "properties": {}}, "notes": ["with one cell, the barrier is that of the arrangement found, and another search could give a different one", "every interface is clean and at 0 K; the search lets the outer 3 to 4 Å of each crystal mix, which for a reactive metal can take up most or all of the contact, as that may be only 11 Å thick", "the search is short and can miss the lowest arrangement, and the barriers have no image lowering or band bending", "the k-mesh is shifted to leave out the zone's centre, so states at a band's very edge aren't sampled; a negative barrier means that the Fermi level lies in the band, and its size is rough", "VASP supplied the band edges' small steps from the k-mesh to the true extrema, and the spin–orbit shift", "the two mixed elements' chemical potentials differ as the energies of formation of InP and AlP do, or as nearly as the contact allows", "InAlP₂ is an ordered crystal, which stands for the alloy with equal parts"], "electron_barrier_eV": 1.19, "hole_barrier_eV": 1.05, "hse06_band_gap_eV": 2.23, "interface_energy_J_per_m2": 0.77, "interface_energy_with_no_reservoir_J_per_m2": 1.26, "values_are": "means over the cells", "cells_without_a_result": 0, "barrier_standard_error_eV": 0.14, "barrier_standard_error_is": "from the 0.14 eV by which such a contact's cells usually scatter", "chemical_potentials_against_the_elements_eV": {"In": -0.36, "Al": -1.1, "P": -0.36, "Pd": -0.57, "Sn": -0.57}, "cells": [{"contact_face": "(001)", "contact_strains_percent": [0.4, -5.6], "area_angstrom2": 114.2, "formula": "Al30In35P65Pd62Sn50", "electron_barrier_eV": 1.19, "hole_barrier_eV": 1.05, "interface_energy_J_per_m2": 0.77, "k_mesh": [4, 2, 1], "largest_force_eV_per_angstrom": 0.052, "relaxation_settled": true, "thickest_mixed_layer_angstrom": 0.9, "contact_atoms": 112, "contact_atoms_over_3.6_angstrom_from_the_semiconductors": 81, "structure_from_the_learned_potential": {"lattice_angstrom": [[4.012, 5.692, 0.0], [-12.035, 11.384, 0.0], [-4.806, 5.428, 44.738]], "species": ["Sn", "Sn", "Sn", "Sn", "Sn", "Sn", "Sn", "Sn", "Sn", "Sn", "Pd", "Pd", "Pd", "Pd", "Pd", "Pd", "Pd", "Pd", "Pd", "Pd", "In", "In", "P", "In", "P", "P", "In", "P", "In", "Pd", "P", "P", "P", "P", "Al", "Al", "P", "Al", "Al", "P", "Al", "In", "In", "In", "In", "In", "P", "P", "P", "P", "P", "Al", "P", "Al", "P", "Al", "P", "Al", "P", "Al", "P", "In", "In", "In", "In", "In", "P", "P", "P", "P", "P", "Al", "P", "Al", "P", "Al", "P", "Al", "P", "Al", "P", "In", "In", "In", "In", "In", "P", "P", "P", "P", "P", "Al", "P", "Al", "P", "Al", "P", "Al", "P", "Al", "P", "In", "In", "In", "In", "In", "P", "P", "P", "P", "P", "Al", "P", "Al", "P", "Al", "P", "Al", "P", "Al", "P", "P", "P", "P", "P", "P", "In", "In", "In", "In", "In", "Al", "Al", "Al", "Al", "Al", "P", "P", "P", "P", "P", "P", "P", "In", "P", "P", "P", "In", "In", "Pd", "In", "In", "Pd", "Pd", "Pd", "Pd", "Pd", "Pd", "Pd", "Pd", "Pd", "Pd", "Sn", "Sn", "Sn", "Sn", "Sn", "Sn", "Sn", "Sn", "Sn", "Sn", "Pd", "Pd", "Pd", "Pd", "Pd", "Pd", "Pd", "Pd", "Pd", "Pd", "Sn", "Sn", "Sn", "Sn", "Sn", "Sn", "Sn", "Sn", "Sn", "Sn", "Pd", "Pd", "Pd", "Pd", "Pd", "Pd", "Pd", "Pd", "Pd", "Pd", "Sn", "Sn", "Sn", "Sn", "Sn", "Sn", "Sn", "Sn", "Sn", "Sn", "Pd", "Pd", "Pd", "Pd", "Pd", "Pd", "Pd", "Pd", "Pd", "Pd", "Sn", "Sn", "Sn", "Sn", "Sn", "Sn", "Sn", "Sn", "Sn", "Sn", "Pd", "Pd", "Pd", "Pd", "Pd", "Pd", "Pd", "Pd", "Pd", "Pd"], "cartesian_positions_angstrom": [[-2.941, 8.858, -16.018], [-5.306, 11.912, -16.15], [-1.976, 5.313, -16.089], [-6.729, 15.358, -16.022], [-0.182, 1.789, -16.111], [-6.425, 9.095, -15.28], [2.093, 4.7, -15.174], [-4.88, 6.396, -14.968], [0.674, 8.302, -14.944], [-8.24, 12.539, -14.862], [-8.729, 9.863, -14.199], [-10.798, 11.914, -14.173], [-0.22, 5.874, -14.088], [-3.654, 12.552, -14.083], [2.585, 6.899, -13.766], [-4.273, 8.684, -13.682], [-3.031, 4.999, -13.67], [-7.991, 14.892, -13.676], [-6.157, 11.202, -13.598], [-1.919, 10.109, -13.528], [-1.982, 7.473, -12.63], [-5.813, 13.691, -12.49], [-4.001, 10.748, -12.519], [-10.226, 13.99, -12.422], [-8.205, 16.8, -12.378], [0.031, 4.482, -12.166], [-6.231, 8.005, -12.059], [-7.638, 10.158, -12.017], [-2.032, 3.007, -11.836], [-9.963, 10.72, -11.741], [-0.318, 9.852, -11.808], [-2.05, 6.862, -10.112], [-9.964, 12.801, -10.11], [-5.98, 12.736, -10.087], [0.003, 5.644, -10.061], [-4.036, 11.359, -10.093], [1.978, 7.011, -9.949], [-7.98, 11.432, -10.003], [-7.977, 17.218, -9.984], [-6.015, 6.881, -9.866], [-4.048, 5.574, -9.947], [-2.031, 8.47, -8.119], [-5.989, 14.246, -8.06], [-6.031, 8.572, -7.997], [-10.004, 14.278, -8.003], [-2.017, 2.876, -7.973], [-4.013, 10.07, -8.067], [-7.986, 15.808, -8.045], [0.005, 4.398, -8.022], [-8.021, 10.122, -8.013], [-4.049, 4.337, -7.942], [-8.024, 11.384, -6.018], [-6.018, 12.678, -6.018], [-4.012, 5.692, -6.018], [-2.006, 6.986, -6.018], [-4.012, 11.384, -6.018], [-6.018, 6.986, -6.018], [-12.035, 11.384, -6.018], [-10.03, 12.678, -6.018], [0.0, 5.692, -6.018], [2.006, 6.986, -6.018], [-6.018, 14.23, -4.012], [-2.006, 8.538, -4.012], [-6.018, 8.538, -4.012], [2.006, 2.846, -4.012], [-2.006, 2.846, -4.012], [-8.024, 10.09, -4.012], [-4.012, 4.398, -4.012], [-4.012, 10.09, -4.012], [-8.024, 15.782, -4.012], [0.0, 4.398, -4.012], [-8.024, 11.384, -2.006], [-6.018, 12.678, -2.006], [-4.012, 5.692, -2.006], [-2.006, 6.986, -2.006], [-4.012, 11.384, -2.006], [-6.018, 6.986, -2.006], [-12.035, 11.384, -2.006], [-10.03, 12.678, -2.006], [0.0, 5.692, -2.006], [2.006, 6.986, -2.006], [-6.018, 14.23, 0.0], [-2.006, 8.538, 0.0], [-6.018, 8.538, 0.0], [2.006, 2.846, 0.0], [-2.006, 2.846, 0.0], [-8.024, 10.09, 0.0], [-4.012, 4.398, 0.0], [-4.012, 10.09, 0.0], [-8.024, 15.782, 0.0], [0.0, 4.398, 0.0], [-8.024, 11.384, 2.006], [-6.018, 12.678, 2.006], [-4.012, 5.692, 2.006], [-2.006, 6.986, 2.006], [-4.012, 11.384, 2.006], [-6.018, 6.986, 2.006], [-12.035, 11.384, 2.006], [-10.03, 12.678, 2.006], [0.0, 5.692, 2.006], [2.006, 6.986, 2.006], [-6.018, 14.23, 4.012], [-2.006, 8.538, 4.012], [-6.018, 8.538, 4.012], [2.006, 2.846, 4.012], [-2.006, 2.846, 4.012], [-8.024, 10.09, 4.012], [-4.012, 4.398, 4.012], [-4.012, 10.09, 4.012], [-8.024, 15.782, 4.012], [0.0, 4.398, 4.012], [-8.024, 11.384, 6.018], [-6.018, 12.678, 6.018], [-4.012, 5.692, 6.018], [-2.006, 6.986, 6.018], [-4.012, 11.384, 6.018], [-6.018, 6.986, 6.018], [-12.035, 11.384, 6.018], [-10.03, 12.678, 6.018], [0.0, 5.692, 6.018], [2.006, 6.986, 6.018], [-8.038, 10.08, 7.992], [-8.047, 15.697, 7.962], [-3.978, 10.109, 8.027], [-0.04, 4.361, 8.036], [-3.996, 4.422, 7.997], [-6.003, 8.59, 8.014], [-1.975, 8.566, 8.031], [-2.039, 2.825, 8.028], [-6.014, 14.204, 8.043], [-10.078, 14.184, 8.102], [-3.947, 5.775, 9.948], [-3.904, 11.471, 9.974], [-8.079, 11.346, 10.003], [-8.03, 16.947, 9.96], [-0.08, 5.612, 10.062], [1.983, 6.816, 9.907], [-5.925, 7.103, 10.049], [-1.969, 7.077, 10.071], [-6.014, 12.606, 10.074], [-10.109, 12.619, 10.118], [-8.098, 10.1, 12.001], [-8.251, 15.628, 11.901], [-2.351, 2.368, 12.023], [-3.727, 4.49, 11.888], [-3.461, 10.754, 12.23], [-0.15, 4.771, 12.403], [-6.137, 14.143, 12.146], [-6.239, 8.31, 12.294], [-5.794, 11.231, 12.429], [-2.004, 7.826, 12.535], [-10.635, 12.913, 12.653], [1.972, 4.103, 13.422], [-1.428, 10.284, 13.46], [0.242, 6.584, 13.827], [-8.45, 11.628, 13.775], [-3.367, 12.204, 14.052], [-0.628, 3.017, 13.944], [-4.139, 9.229, 13.842], [-2.327, 5.386, 13.636], [-7.138, 16.243, 13.973], [-5.919, 13.12, 14.602], [2.706, 6.277, 14.783], [-4.695, 6.838, 14.756], [-6.316, 10.506, 15.02], [-8.314, 14.006, 15.035], [0.523, 9.015, 15.044], [-2.521, 10.145, 16.007], [1.03, 3.601, 16.035], [-7.925, 8.221, 16.119], [-9.84, 11.488, 16.118], [-1.374, 6.661, 15.978], [-4.784, 11.462, 16.981], [-6.514, 14.76, 16.953], [-0.174, 1.391, 17.001], [-1.554, 4.149, 16.745], [-3.548, 7.898, 16.941], [-7.902, 10.371, 17.738], [-9.227, 13.558, 17.695], [0.971, 5.963, 17.25], [-0.629, 8.765, 17.611], [-6.036, 6.654, 17.494], [-6.741, 12.619, 18.49], [-8.587, 16.119, 18.283], [1.878, 8.082, 18.61], [-3.602, 5.496, 18.236], [-5.442, 9.222, 18.385], [-3.681, 11.77, 19.498], [-5.562, 15.248, 19.598], [-11.122, 12.99, 19.497], [-0.416, 4.956, 19.326], [-2.535, 8.285, 19.475], [-7.069, 8.531, 20.362], [-8.665, 12.013, 20.29], [1.992, 3.852, 20.346], [-0.053, 7.445, 20.297], [-1.28, 10.523, 20.233], [-5.649, 12.964, 21.054], [-7.518, 16.569, 21.025], [-0.956, 2.923, 21.053], [-2.542, 5.975, 20.847], [-4.373, 9.679, 21.01], [-6.804, 10.714, 21.844], [-8.08, 14.075, 21.875], [1.994, 6.187, 21.704], [-3.475, 3.742, 21.949], [-5.011, 7.128, 21.666], [-3.97, 13.75, 22.987], [-9.786, 11.56, 22.878], [0.962, 3.45, 22.874], [-1.009, 6.838, 22.886], [-2.489, 10.245, 22.785], [-4.903, 11.312, 23.624], [-6.42, 14.807, 23.803], [-0.319, 1.247, 23.616], [-1.548, 4.33, 23.678], [-3.436, 7.92, 23.688], [-7.844, 10.357, 24.424], [-9.153, 13.603, 24.453], [1.048, 5.641, 24.351], [-0.69, 9.03, 24.442], [-5.996, 6.655, 24.313], [-6.72, 12.608, 25.271], [-8.44, 16.106, 25.145], [1.767, 8.017, 25.26], [-3.532, 5.648, 25.165], [-5.429, 9.169, 25.137], [-3.71, 11.757, 26.201], [-5.461, 15.372, 26.46], [-11.161, 13.031, 26.126], [-0.527, 4.803, 26.329], [-2.468, 8.328, 26.34], [-7.076, 8.514, 27.127], [-8.657, 12.199, 27.122], [2.137, 3.742, 27.101], [-0.011, 7.328, 27.103], [-1.319, 10.651, 27.04], [-5.614, 12.926, 27.745], [-7.464, 16.78, 27.868], [-1.164, 2.608, 27.776], [-2.584, 6.032, 27.76], [-4.472, 9.679, 27.679]]}, "structure_relaxed_in_r2scan": {"lattice_angstrom": [[4.012, 5.692, 0.0], [-12.035, 11.384, 0.0], [-4.848, 5.457, 44.732]], "species": ["Sn", "Sn", "Sn", "Sn", "Sn", "Sn", "Sn", "Sn", "Sn", "Sn", "Pd", "Pd", "Pd", "Pd", "Pd", "Pd", "Pd", "Pd", "Pd", "Pd", "In", "In", "P", "In", "P", "P", "In", "P", "In", "Pd", "P", "P", "P", "P", "Al", "Al", "P", "Al", "Al", "P", "Al", "In", "In", "In", "In", "In", "P", "P", "P", "P", "P", "Al", "P", "Al", "P", "Al", "P", "Al", "P", "Al", "P", "In", "In", "In", "In", "In", "P", "P", "P", "P", "P", "Al", "P", "Al", "P", "Al", "P", "Al", "P", "Al", "P", "In", "In", "In", "In", "In", "P", "P", "P", "P", "P", "Al", "P", "Al", "P", "Al", "P", "Al", "P", "Al", "P", "In", "In", "In", "In", "In", "P", "P", "P", "P", "P", "Al", "P", "Al", "P", "Al", "P", "Al", "P", "Al", "P", "P", "P", "P", "P", "P", "In", "In", "In", "In", "In", "Al", "Al", "Al", "Al", "Al", "P", "P", "P", "P", "P", "P", "P", "In", "P", "P", "P", "In", "In", "Pd", "In", "In", "Pd", "Pd", "Pd", "Pd", "Pd", "Pd", "Pd", "Pd", "Pd", "Pd", "Sn", "Sn", "Sn", "Sn", "Sn", "Sn", "Sn", "Sn", "Sn", "Sn", "Pd", "Pd", "Pd", "Pd", "Pd", "Pd", "Pd", "Pd", "Pd", "Pd", "Sn", "Sn", "Sn", "Sn", "Sn", "Sn", "Sn", "Sn", "Sn", "Sn", "Pd", "Pd", "Pd", "Pd", "Pd", "Pd", "Pd", "Pd", "Pd", "Pd", "Sn", "Sn", "Sn", "Sn", "Sn", "Sn", "Sn", "Sn", "Sn", "Sn", "Pd", "Pd", "Pd", "Pd", "Pd", "Pd", "Pd", "Pd", "Pd", "Pd", "Sn", "Sn", "Sn", "Sn", "Sn", "Sn", "Sn", "Sn", "Sn", "Sn", "Pd", "Pd", "Pd", "Pd", "Pd", "Pd", "Pd", "Pd", "Pd", "Pd"], "cartesian_positions_angstrom": [[-2.978, 8.822, -16.012], [-5.217, 11.932, -16.142], [-1.888, 5.287, -16.103], [-6.688, 15.37, -16.024], [-0.131, 1.745, -16.104], [-6.433, 9.112, -15.271], [2.116, 4.682, -15.184], [-4.866, 6.362, -15.01], [0.791, 8.298, -14.987], [-8.168, 12.55, -14.941], [-8.711, 9.835, -14.159], [-10.691, 11.934, -14.147], [-0.196, 5.898, -14.067], [-3.61, 12.564, -14.023], [2.651, 6.852, -13.766], [-4.302, 8.637, -13.678], [-3.026, 5.001, -13.686], [-7.966, 14.893, -13.694], [-6.123, 11.235, -13.63], [-1.982, 10.151, -13.565], [-1.978, 7.497, -12.619], [-5.823, 13.688, -12.464], [-4.051, 10.693, -12.478], [-10.153, 14.039, -12.405], [-8.118, 16.78, -12.375], [0.058, 4.507, -12.133], [-6.218, 8.015, -11.989], [-7.576, 10.166, -12.008], [-2.007, 3.023, -11.902], [-9.881, 10.719, -11.693], [-0.35, 9.797, -11.865], [-2.097, 6.851, -10.102], [-9.989, 12.784, -10.121], [-5.987, 12.746, -10.064], [-0.025, 5.674, -10.05], [-4.071, 11.331, -10.083], [1.942, 7.052, -9.973], [-7.969, 11.43, -9.993], [-8.028, 17.243, -10.003], [-6.044, 6.822, -9.839], [-4.076, 5.523, -9.98], [-2.046, 8.456, -8.111], [-6.006, 14.258, -8.042], [-6.041, 8.554, -7.997], [-10.007, 14.268, -8.005], [-2.021, 2.877, -7.972], [-4.027, 10.054, -8.055], [-8.007, 15.826, -8.063], [0.004, 4.398, -8.025], [-8.022, 10.12, -8.012], [-4.064, 4.328, -7.948], [-8.024, 11.384, -6.018], [-6.018, 12.678, -6.018], [-4.012, 5.692, -6.018], [-2.006, 6.986, -6.018], [-4.012, 11.384, -6.018], [-6.018, 6.986, -6.018], [-12.035, 11.384, -6.018], [-10.03, 12.678, -6.018], [0.0, 5.692, -6.018], [2.006, 6.986, -6.018], [-6.018, 14.23, -4.012], [-2.006, 8.538, -4.012], [-6.018, 8.538, -4.012], [2.006, 2.846, -4.012], [-2.006, 2.846, -4.012], [-8.024, 10.09, -4.012], [-4.012, 4.398, -4.012], [-4.012, 10.09, -4.012], [-8.024, 15.782, -4.012], [0.0, 4.398, -4.012], [-8.024, 11.384, -2.006], [-6.018, 12.678, -2.006], [-4.012, 5.692, -2.006], [-2.006, 6.986, -2.006], [-4.012, 11.384, -2.006], [-6.018, 6.986, -2.006], [-12.035, 11.384, -2.006], [-10.03, 12.678, -2.006], [0.0, 5.692, -2.006], [2.006, 6.986, -2.006], [-6.018, 14.23, 0.0], [-2.006, 8.538, 0.0], [-6.018, 8.538, 0.0], [2.006, 2.846, 0.0], [-2.006, 2.846, 0.0], [-8.024, 10.09, 0.0], [-4.012, 4.398, 0.0], [-4.012, 10.09, 0.0], [-8.024, 15.782, 0.0], [0.0, 4.398, 0.0], [-8.024, 11.384, 2.006], [-6.018, 12.678, 2.006], [-4.012, 5.692, 2.006], [-2.006, 6.986, 2.006], [-4.012, 11.384, 2.006], [-6.018, 6.986, 2.006], [-12.035, 11.384, 2.006], [-10.03, 12.678, 2.006], [0.0, 5.692, 2.006], [2.006, 6.986, 2.006], [-6.018, 14.23, 4.012], [-2.006, 8.538, 4.012], [-6.018, 8.538, 4.012], [2.006, 2.846, 4.012], [-2.006, 2.846, 4.012], [-8.024, 10.09, 4.012], [-4.012, 4.398, 4.012], [-4.012, 10.09, 4.012], [-8.024, 15.782, 4.012], [0.0, 4.398, 4.012], [-8.024, 11.384, 6.018], [-6.018, 12.678, 6.018], [-4.012, 5.692, 6.018], [-2.006, 6.986, 6.018], [-4.012, 11.384, 6.018], [-6.018, 6.986, 6.018], [-12.035, 11.384, 6.018], [-10.03, 12.678, 6.018], [0.0, 5.692, 6.018], [2.006, 6.986, 6.018], [-8.05, 10.073, 7.994], [-8.057, 15.682, 7.96], [-3.976, 10.12, 8.033], [-0.039, 4.366, 8.044], [-3.996, 4.422, 7.996], [-6.001, 8.595, 8.009], [-1.98, 8.572, 8.014], [-2.037, 2.831, 8.014], [-6.023, 14.19, 8.045], [-10.089, 14.167, 8.102], [-3.953, 5.801, 9.926], [-3.892, 11.472, 9.992], [-8.105, 11.32, 10.015], [-8.045, 16.915, 9.965], [-0.103, 5.636, 10.063], [1.978, 6.802, 9.876], [-5.93, 7.12, 10.054], [-1.979, 7.108, 10.067], [-6.03, 12.574, 10.049], [-10.133, 12.596, 10.109], [-8.114, 10.06, 12.013], [-8.267, 15.62, 11.94], [-2.341, 2.404, 11.955], [-3.701, 4.525, 11.878], [-3.48, 10.804, 12.288], [-0.154, 4.793, 12.4], [-6.154, 14.096, 12.136], [-6.177, 8.327, 12.33], [-5.817, 11.218, 12.505], [-2.015, 7.889, 12.534], [-10.643, 12.933, 12.661], [1.913, 4.094, 13.459], [-1.371, 10.314, 13.494], [0.253, 6.657, 13.767], [-8.414, 11.677, 13.735], [-3.3, 12.269, 14.086], [-0.714, 3.034, 13.942], [-4.073, 9.264, 13.926], [-2.317, 5.44, 13.643], [-7.104, 16.266, 13.978], [-5.913, 13.105, 14.614], [2.702, 6.248, 14.82], [-4.674, 6.874, 14.803], [-6.334, 10.507, 15.078], [-8.317, 14.033, 15.053], [0.577, 9.058, 15.064], [-2.475, 10.163, 16.043], [0.961, 3.547, 16.034], [-7.971, 8.182, 16.186], [-9.77, 11.462, 16.111], [-1.243, 6.672, 16.016], [-4.787, 11.414, 17.015], [-6.506, 14.756, 16.949], [-0.124, 1.304, 17.022], [-1.571, 4.201, 16.815], [-3.481, 7.883, 16.935], [-7.82, 10.314, 17.738], [-9.262, 13.56, 17.685], [1.025, 5.763, 17.468], [-0.57, 8.801, 17.624], [-6.053, 6.672, 17.525], [-6.742, 12.618, 18.479], [-8.506, 16.064, 18.341], [1.902, 8.007, 18.568], [-3.627, 5.545, 18.28], [-5.362, 9.185, 18.433], [-3.736, 11.792, 19.536], [-5.54, 15.27, 19.574], [-11.092, 12.97, 19.528], [-0.579, 4.922, 19.401], [-2.436, 8.325, 19.484], [-7.055, 8.538, 20.37], [-8.617, 11.994, 20.265], [1.901, 3.914, 20.296], [0.035, 7.361, 20.291], [-1.318, 10.615, 20.262], [-5.727, 13.064, 21.072], [-7.491, 16.552, 21.043], [-0.998, 2.835, 21.057], [-2.601, 6.098, 20.92], [-4.278, 9.637, 21.038], [-6.726, 10.719, 21.823], [-8.182, 14.097, 21.851], [2.041, 6.134, 21.756], [-3.486, 3.754, 21.884], [-5.071, 7.16, 21.711], [-3.99, 13.749, 22.962], [-9.714, 11.516, 22.88], [0.856, 3.442, 22.858], [-0.937, 6.826, 22.881], [-2.468, 10.245, 22.863], [-4.9, 11.336, 23.635], [-6.444, 14.763, 23.745], [-0.212, 1.134, 23.619], [-1.634, 4.376, 23.659], [-3.389, 7.865, 23.647], [-7.793, 10.292, 24.409], [-9.24, 13.648, 24.424], [1.084, 5.593, 24.365], [-0.6, 8.981, 24.429], [-6.045, 6.702, 24.338], [-6.769, 12.601, 25.25], [-8.397, 16.055, 25.186], [1.846, 7.983, 25.219], [-3.602, 5.658, 25.161], [-5.354, 9.164, 25.123], [-3.762, 11.769, 26.228], [-5.445, 15.37, 26.412], [-11.15, 13.016, 26.151], [-0.575, 4.867, 26.3], [-2.403, 8.333, 26.295], [-7.063, 8.539, 27.085], [-8.647, 12.193, 27.103], [2.038, 3.805, 27.07], [0.05, 7.358, 27.081], [-1.353, 10.683, 27.045], [-5.653, 13.004, 27.763], [-7.466, 16.726, 27.838], [-1.169, 2.677, 27.75], [-2.608, 6.075, 27.726], [-4.417, 9.609, 27.658]]}}], "notes_on_the_results": {"notes": ["the search could add or remove atoms at the chemical potentials given, as if from a reservoir, and the interface energy includes what that gained; had the two crystals been their only source, with pure elements left over or the alloy's proportions shifted, the same cells would give 1.26 J/m², or less if those elements reacted in turn"]}, "run_times": ["structure search with the learned potential PET-MAD (242 atoms): 1,113 s on 16 vCPUs (AMD EPYC).", "r²SCAN relaxation in our DFT code (242 atoms): 700 s on 60 vCPUs (Intel Xeon).", "r²SCAN single point in our DFT code (242 atoms): 1,239 s on 60 vCPUs (Intel Xeon)."]}